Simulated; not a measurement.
{"material": "amorphous Zr₅₈Hf₄₂ oxynitride with 20% N", "nominal_atomic_percent": {"Hf": 14.9, "N": 12.9, "O": 51.61, "Zr": 20.58}, "how_its_cells_were_made": "The learned potential PET-MAD-S 1.6 cooled 6 melts of about 99 atoms (starting temperature 4100 to 4500 K) at 91 to 280 K/ps, with its pressure corrected to DFT's, to 45% of their starting temperature, and then to 300 K in a few ps. VASP, in r²SCAN+rVV10 without spin, then relaxed each glass's atoms and volume at 0 K. Springs kept the hot anions from pairing. So fast a quench leaves more disorder than a real glass has, and the composition may really crystallise or unmix.", "cell": "Number 4 of 6. One cell's values scatter about the glass's.", "atoms_in_the_cell": {"Hf": 16, "N": 14, "O": 53, "Zr": 21}, "structure": {"method": "A learned potential's quench, last relaxed in r²SCAN+rVV10 by our DFT code.", "cubic_cell_side_angstrom": 10.907, "positions_angstrom": {"Hf": [[2.77, 2.97, 2.15], [9.72, 8.72, 3.61], [7.85, 2.67, 1.65], [0.1, 8.92, 6.47], [1.05, 10.2, 9.36], [8.51, 0.6, 4.36], [8.45, 5.17, 9.78], [0.12, 1.08, 6.15], [10.81, 3.09, 3.5], [9.31, 1.46, 9.07], [7.43, 10.19, 7.55], [5.35, 1.9, 3.91], [5.84, 3.89, 8.8], [8.3, 8.78, 10.35], [2.52, 0.09, 4.14], [10.39, 0.45, 1.12]], "N": [[2.86, 0.18, 9.13], [6.72, 6.36, 5.57], [3.65, 8.84, 0.22], [0.85, 2.66, 7.37], [6.9, 8.39, 8.69], [1.42, 1.87, 4.52], [9.67, 3.6, 9.09], [10.8, 7.27, 2.45], [0.27, 1.31, 10.02], [5.41, 9.13, 2.99], [1.23, 8.37, 8.22], [10.08, 10.31, 5.07], [3.99, 3.42, 4.27], [8.86, 1.76, 0.2]], "O": [[1.6, 3.93, 10.29], [8.8, 4.51, 6.35], [3.38, 2.07, 7.25], [10.84, 10.78, 7.79], [8.7, 9.98, 1.07], [10.01, 5.08, 3.78], [1.31, 10.35, 0.49], [6.84, 3.63, 4.57], [4.21, 0.43, 5.1], [6.91, 4.14, 10.82], [1.81, 10.46, 6.0], [2.46, 7.15, 2.77], [9.47, 1.49, 2.78], [6.46, 8.73, 0.31], [9.23, 8.66, 7.42], [9.66, 3.8, 1.73], [0.86, 4.65, 5.54], [0.78, 2.16, 1.78], [3.67, 1.19, 2.71], [3.65, 4.55, 1.29], [0.06, 9.9, 2.53], [5.42, 0.34, 0.64], [7.92, 9.69, 3.57], [1.45, 4.38, 2.96], [6.81, 1.21, 5.34], [7.25, 2.54, 8.51], [4.94, 6.48, 0.35], [4.02, 8.74, 7.69], [1.77, 7.57, 5.56], [7.09, 8.94, 6.0], [2.99, 1.98, 0.33], [5.29, 6.24, 3.23], [10.24, 7.49, 5.13], [9.59, 2.32, 5.12], [8.21, 7.14, 3.31], [5.74, 3.79, 6.82], [7.62, 4.84, 2.41], [8.36, 10.56, 9.34], [8.7, 1.01, 7.03], [3.95, 6.45, 8.92], [2.73, 9.69, 2.56], [10.48, 8.67, 10.42], [10.3, 5.43, 10.86], [7.03, 1.1, 2.81], [9.48, 6.27, 8.37], [5.69, 0.12, 7.79], [1.31, 5.68, 8.2], [5.72, 3.02, 2.08], [6.91, 5.58, 8.53], [1.7, 6.84, 10.9], [8.28, 6.78, 0.2], [3.44, 5.36, 6.21], [3.97, 3.72, 9.38]], "Zr": [[3.83, 10.85, 7.26], [5.07, 4.98, 5.17], [3.05, 5.36, 10.41], [3.48, 0.03, 0.75], [2.38, 2.22, 9.15], [6.68, 10.19, 1.72], [4.98, 8.08, 9.7], [7.77, 7.19, 7.3], [2.74, 7.16, 7.3], [1.0, 6.26, 4.05], [10.74, 3.3, 0.02], [10.71, 4.44, 7.39], [6.61, 8.07, 4.25], [2.45, 3.3, 5.84], [9.4, 5.94, 1.78], [8.11, 5.24, 4.5], [1.3, 8.47, 1.47], [4.21, 7.86, 1.99], [5.71, 4.98, 1.58], [0.27, 7.0, 9.46], [7.59, 2.77, 6.48]]}}, "density": {"method": "The volume that VASP's r²SCAN+rVV10 gave after the learned potential's quench.", "known_error": "It was 4% from the measured density (root mean square) in 45 oxide glasses and dense films.", "g_per_cm3": 7.44}, "thermal_conductivity": {"method": "Calculated by the harmonic theory of Allen and Feldman, in r²SCAN+rVV10 without spin, by our plane-wave PAW DFT code. That relaxed the cell's atoms again at its volume, to 0.003 eV/Å, and found its force constants by perturbation theory, at 500 eV and Γ. They were interpolated to 4×4×4 wavevectors, with the long-ranged forces of the Born charges. A mode's diffusivity sums its couplings to the others by the heat flux, and we gave that sum's delta function a Gaussian's standard deviation of 1.1 meV, which is four spacings of the lower half of the modes. The modes have Bose–Einstein statistics, and the structure is frozen at every temperature. Anharmonicity, the long free paths of sound waves, any electrons' heat and a film's interfaces are left out.", "known_error": "It usually reads low, and it failed its check on films. For about 55 bulk oxide glasses at room temperature, it gave a median 0.8 of the measured value, and 0.65 to 1.1 for eight in ten. About a quarter of those were measured as diffusivities, which we multiplied by our own heat capacities. For 19 oxide and nitride films the median was 0.8 too, but that range was 0.5 to 1.6, and it predicted the changes between one laboratory's films no better than assuming none. In–Zn and In–Ga–Zn oxides read 0.45 to 0.75, and no oxide of Hf or Zr could be checked. Other temperatures are nearly unchecked, and the cold values can be much lower still, as Si₃N₄'s was at 100 K.", "at_300_k_w_per_m_k": 0.885, "along_x_y_and_z_at_300_k_w_per_m_k": [0.866, 0.887, 0.903], "by_temperature_w_per_m_k": {"100 K": 0.412, "150 K": 0.589, "200 K": 0.722, "250 K": 0.818, "300 K": 0.885, "400 K": 0.969, "500 K": 1.01, "600 K": 1.04}}, "dielectric_response": {"method": "Perturbation theory in r²SCAN+rVV10 by our DFT code, on a shifted 2×2×2 mesh, with the ions' part from the harmonic modes at Γ. One soft mode can dominate that part in a cell.", "known_error": "These weren't themselves checked against measurements. In 356 oxide cells both constants were a median 2% above those of a method in VASP, whose static constant erred by about 25% against measured oxides. That one was 1.6 to 1.8 times too high for five of nine films with much La or Zr, and only 0.4 to 0.6 of the four highest measured constants, those of Nb₂O₅, SrTa₂O₆, LaLuO₃ and a bismuth borate.", "electronic_dielectric_constant": 5.38, "static_dielectric_constant": 22.9, "mean_born_charges_e": {"Hf": 4.98, "N": -3.32, "O": -2.63, "Zr": 5.07}}, "notes_on_the_results": {"remarks": ["1 of the 6 melts showed Bragg peaks at first, and ended amorphous only when cooled again, faster."]}, "run_times": ["r²SCAN+rVV10 relaxation, perturbation theory with a field and Allen–Feldman sums in our DFT code (104 atoms): 726 s on 16 vCPUs (AMD EPYC)."]}